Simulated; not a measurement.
{"formula": "TiIrZn2", "space_group": "Pmmn", "property": "orbital make-up of the electronic states", "method": {"name": "r²SCAN, with Löwdin's projections of the states", "program": "our DFT code", "known_error": "In our tests on 61 crystals, our DFT code and VASP agreed within 0.05 eV on a centre and 1 point on a share nine times in ten, but another choice of orbitals often changes a share by 10 to 60% of itself, and typically moves a centre by 0.1 eV, or by 0.3 for an early metal's d and 0.7 for a metal's p."}, "notes": ["Our DFT code projects the states on free atoms' orbitals, made orthogonal by Löwdin's method, and our own script averages over energy, so counts and shares are approximate.", "A shell's centre is the mean energy of the middle 80% of its filled states, over all its element's atoms, and its marks are the means around their 10% and 90% points. Its count includes its share of the bonds, so a formally empty shell has one too.", "In our tests against measurement (in arXiv:1505.05245 and arXiv:2007.11150), r²SCAN put the d states of Zn and Cd 1.6 to 3.2 eV too high.", "Energies are from the Fermi level, and states are counted down to −12 eV, or −17 for Ti 3d and Zn 3d. A shell may have gaps between its marks, so its centre is a mean and needn't be a level. Weight in a distant band can pull a mark far out, and the centre too.", "Densities of states are of both spins, and are converged to about 5%, except beside narrow peaks and in dips. Those at the Fermi level are averaged over about 0.1 eV, so beside a steep edge they take in its tail.", "The rest of the states lies in shells that aren't named, such as most elements' outer s, or in no orbital, as between the atoms. Most metals' empty p shells aren't projected on, so their neighbours' counts and shares take in part of that weight.", "These states are calculated without spin–orbit coupling, which would split Ir 5d."], "values": {"filled_shells": {"Ti 3d": {"electrons_per_atom": 3.1, "centre_eV": -2.25, "lower_mark_eV": -5.6, "upper_mark_eV": -0.3}, "Ir 5d": {"electrons_per_atom": 8.3, "centre_eV": -3.1, "lower_mark_eV": -5.3, "upper_mark_eV": -1.5}, "Zn 3d": {"electrons_per_atom": 9.9, "centre_eV": -7.59, "lower_mark_eV": -8.0, "upper_mark_eV": -7.0}}, "states_at_the_fermi_level_per_eV_per_atom": 0.4, "mean_states_per_eV_per_atom_in_ranges_from_the_fermi_level": {"−1.5 to 0 eV": 0.52, "−0.3 to 0 eV": 0.45, "0 to 0.3 eV": 0.36, "0 to 1.5 eV": 0.65}, "shares_at_the_fermi_level_percent": {"Ti 3d": 55, "Ir 5d": 20, "Zn 3d": 1, "the rest": 24}, "states_at_the_fermi_level_per_eV_per_atom_of_its_element": {"Ti 3d": 0.89, "Ir 5d": 0.32, "Zn 3d": 0.011}}, "structure": {"origin_choice": 2, "cell": {"a": 4.393, "b": 5.498, "c": 4.715}, "sites": [["Ti", "2a", 0.25, 0.25, 0.1269], ["Ir", "2b", 0.25, 0.75, 0.1664], ["Zn", "4e", 0.25, 0.5072, 0.6528]], "relaxed_in": "r²SCAN", "starting_structure": "a calculated one from the Alexandria database"}, "ground_state": {"method": "r²SCAN", "program": "our DFT code", "energy_above_hull_meV_per_atom": 5, "magnetic_order": "none"}, "notes_on_the_results": {"notes": ["Within 1.5 eV of the Fermi level the density of states, per eV and atom and averaged over about 0.1 eV, is highest (1.21) at +1.40 eV. Within 1.5 eV of the Fermi level it is lowest (0.21) at the lower end of that range."]}, "run_times": {"this_property": ["Our DFT code, r²SCAN single point with density of states (8 atoms, 448 k-points, 2,520-point k-mesh for the density of states): 26 s on 16 vCPUs (AMD EPYC)."]}}